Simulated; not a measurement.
{"formula": "Ta6Cr7", "space_group": "R-3m", "property": "plasma frequency and Fermi velocity", "method": {"name": "r²SCAN", "program": "The DFT code and BoltzTraP2 26.3.1", "known_error": "In our tests on 28 metals, its plasma frequencies missed the measured ones by 13% in the median and were mostly too high, most of all in the magnets Fe and FeSn, at 1.7 and 2.6 times the measured."}, "notes": ["BoltzTraP2 interpolated the bands from 968 irreducible k-points. The sums over the Fermi surface are at 300 K, without spin–orbit coupling. The plasma frequency is Drude's, unscreened. All electrons are taken to have one mean free path λ, which isn't calculated. Correlations that make electrons heavier are left out.", "The remaining notes are on the crystal's structure and ground state.", "r²SCAN puts the magnetic metals Cr, Fe and Co too low in energy beside many of their compounds, so one that has been made can seem unstable, most of all where that element is among its competing phases."], "values": {"plasma_frequency_eV": 2.94, "rms_fermi_velocity_1e5_m_per_s": 2.5, "resistivity_times_mean_free_path_1e-16_ohm_m2": 16.0, "lowest_plasma_frequency_eV": 2.33, "highest_plasma_frequency_eV": 3.2, "resistivity_times_mean_free_path_along_best_axis_1e-16_ohm_m2": 14.0, "resistivity_times_mean_free_path_along_worst_axis_1e-16_ohm_m2": 22.3}, "structure": {"cell": {"a": 4.879, "c": 27.536}, "sites": [["Ta", "6c", 0, 0, 0.1672], ["Ta", "6c", 0, 0, 0.3501], ["Ta", "6c", 0, 0, 0.4521], ["Cr", "3a", 0, 0, 0], ["Cr", "18h", 0.1649, 0.8351, 0.7401]], "relaxed_in": "r²SCAN", "starting_structure": "a calculated one from the Open Quantum Materials Database"}, "ground_state": {"method": "r²SCAN", "program": "dft", "energy_above_hull_meV_per_atom": 63, "magnetic_order": "none"}, "notes_on_the_results": {"notes": ["The plasma frequency is 3.20 eV in the ab plane and 2.33 along c, with a root mean square of 2.94. On their own k-mesh, these sums have 0.77 states per eV and atom at the Fermi level.", "The resistivity times λ is 14.0 × 10⁻¹⁶ Ω m² in the ab plane and 22.3 along c, with a harmonic mean of 16.0."]}, "run_times": {"this_property": ["r²SCAN single point with band energies (13 atoms, 256 k-points, bands at 50 k-points): 24 s on 4 vCPUs (AMD EPYC).", "r²SCAN single point with band energies, 6 runs (13 atoms, 256 k-points): from 11 s (bands at 132 k-points) to 34 s (bands at 968 k-points) on 16 vCPUs (AMD EPYC), summing to 2.1 min.", "BoltzTraP2, band interpolation and Boltzmann transport, 4 runs (13 atoms, 11 bands): from 3 s (50 irreducible k-points) to 8 s (968 irreducible k-points) on 4 vCPUs (AMD EPYC), summing to 18 s.", "Together these used 36 vCPU-minutes."]}}